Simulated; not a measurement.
{"formula": "Rh5Ir4Cu", "space_group": "P4/mmm", "property": "Mössbauer parameters", "of": {"nucleus": "193Ir"}, "method": {"name": "r²SCAN", "program": "dft", "known_error": "These runs use's own PAW data, which differ from the ground state's."}, "notes": ["Spin–orbit coupling is left out, which can move the gradients at and beside Ir. In our tests it moved some heavy elements' by next to nothing, and Bi's in Bi₂Se₃ by over half."], "values": {"sites": {"Ir1": {"isomer_shift_mm_per_s": 0.45, "quadrupole_splitting_mm_per_s": 0.36, "Vzz_1e21_V_per_m2": 2.33, "asymmetry": 0, "Vzz_axis": "along c"}, "Ir2": {"isomer_shift_mm_per_s": 0.57, "quadrupole_splitting_mm_per_s": -0.16, "Vzz_1e21_V_per_m2": -1.01, "asymmetry": 0, "Vzz_axis": "along c"}}, "mean_isomer_shift_mm_per_s": 0.51}, "structure": {"cell": {"a": 2.7, "c": 18.821}, "sites": [["Rh", "1a", 0, 0, 0], ["Rh", "2g", 0, 0, 0.2037], ["Rh", "2g", 0, 0, 0.4042], ["Ir", "2h", 0.5, 0.5, 0.1014], ["Ir", "2h", 0.5, 0.5, 0.3059], ["Cu", "1d", 0.5, 0.5, 0.5]], "relaxed_in": "r²SCAN", "starting_structure": "a calculated one from the Alexandria database"}, "ground_state": {"method": "r²SCAN", "program": "dft", "energy_above_hull_meV_per_atom": 23, "magnetic_order": "none"}, "notes_on_the_results": {"notes": ["The parameters are for atoms at rest. Velocities are for the γ ray of 73 keV. The splitting has the sign of eQVzz, for the ground level's tabulated quadrupole moment Q of +751 mb (Stone, IAEA, INDC(NDS)-0833, 2021). A site's number counts its element's sites in the structure's order.", "By Löwdin's projections in the DFT code, Ir1's d orbitals hold 7.85 electrons, and dxy + dx²−y² − (dxz + dyz)/2 − dz² is −0.03, with z along the axis of Vzz; Ir2's d orbitals hold 7.82 electrons, and dxy + dx²−y² − (dxz + dyz)/2 − dz² is −0.04, with z along the axis of Vzz. These counts move charge from anions to cations, so they compare only between sites with like neighbours, and to about 0.03 electron. A positive imbalance makes Vzz more positive, but uneven p orbitals, which aren't counted, often outweigh it.", "The isomer shift is against Ir metal, from the density at the nucleus by a straight line that is fitted to the measured shifts of 7 sites. So few sites make the known error itself unsure, and five of them are complex ions, which we calculated in salts of our own choice."]}, "run_times": {"this_property": ["r²SCAN single point with electric field gradients (10 atoms, 2,646 k-points): 3.2 min on 4 vCPUs (Intel Xeon).", "r²SCAN single point with electric field gradients on a coarser k-mesh as a check (10 atoms, 1,352 k-points): 40 s on 4 vCPUs (Intel Xeon).", "r²SCAN single point (10 atoms, 676 k-points): 61 s on 4 vCPUs (Intel Xeon).", "Together these used 19 vCPU-minutes."]}}